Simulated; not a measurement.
{"formula": "Ca5Ag2Au", "space_group": "I4/mcm", "property": "electric field gradients and quadrupole couplings", "method": {"name": "r²SCAN", "program": "dft", "known_error": "These runs use's own PAW data, which differ from the ground state's."}, "notes": ["The gradients are for atoms at rest. Vzz is the tensor's principal value of largest size. A coupling is the size of eQVzz/h, for the isotope's tabulated quadrupole moment Q (Stone, IAEA, INDC(NDS)-0833, 2021). A site's number counts its element's sites in the structure's order.", "Spin–orbit coupling is left out, which can move the gradients at and beside Au. In our tests it moved some heavy elements' by next to nothing, and Bi's in Bi₂Se₃ by over half."], "caution": "Some of these results are doubtful; see the notes after them.", "values": {"sites": {"Ca1": {"Vzz_1e21_V_per_m2": 1.61, "asymmetry": 0.0, "isotope": "43Ca", "quadrupole_coupling_size_MHz": 1.59, "highest_NQR_line_MHz": 0.341}, "Ca2": {"Vzz_1e21_V_per_m2": -0.46, "asymmetry": 0.81, "isotope": "43Ca", "quadrupole_coupling_size_MHz": 0.454, "highest_NQR_line_MHz": 0.091}, "Ag": {"Vzz_1e21_V_per_m2": -4.97, "asymmetry": 0.2}, "Au": {"Vzz_1e21_V_per_m2": -9.76, "asymmetry": 0.0, "Vzz_axis": "along c", "isotope": "197Au", "quadrupole_coupling_size_MHz": 129, "highest_NQR_line_MHz": 64.6}}}, "structure": {"cell": {"a": 7.815, "c": 15.024}, "sites": [["Ca", "4c", 0, 0, 0], ["Ca", "16l", 0.1719, 0.6719, 0.1479], ["Ag", "8h", 0.3756, 0.8756, 0], ["Au", "4a", 0, 0, 0.25]], "relaxed_in": "r²SCAN", "starting_structure": "a calculated one from the Alexandria database"}, "ground_state": {"method": "r²SCAN", "program": "dft", "energy_above_hull_meV_per_atom": 16, "magnetic_order": "none"}, "notes_on_the_results": {"notes": ["By Löwdin's projections in the DFT code, Au's d orbitals hold 9.71 electrons, and dxy + dx²−y² − (dxz + dyz)/2 − dz² is −0.01, with z along the axis of Vzz. These counts move charge from anions to cations, so they compare only between sites with like neighbours, and to about 0.03 electron. A positive imbalance makes Vzz more positive, but uneven p orbitals, which aren't counted, often outweigh it.", "The gradient at Au is less sure than the known error says. Those of linear gold(I) were 11 to 38% too small, and those of square-planar gold(III) up to 1.9 mm/s off, most of all where the measured one is near zero.", "At Ca1, Ca2 and Ag, a coarser mesh of k-points may change the gradient by up to a quarter, or by 0.04 × 10²¹ V/m² where it is small.", "Where the asymmetry is near 1, Vzz's sign and axis say little."]}, "run_times": {"this_property": ["r²SCAN single point with electric field gradients (16 atoms, 432 k-points): 83 s on 4 vCPUs (Intel Xeon).", "r²SCAN single point with electric field gradients on a coarser k-mesh as a check (16 atoms, 200 k-points): 34 s on 4 vCPUs (Intel Xeon).", "r²SCAN single point (16 atoms, 200 k-points): 82 s on 4 vCPUs (Intel Xeon).", "Together these used 13 vCPU-minutes."]}}